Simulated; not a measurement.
{"formula": "V4WRu3", "space_group": "Pmmm", "property": "plasma frequency and Fermi velocity", "method": {"name": "r²SCAN", "program": "The DFT code and BoltzTraP2 26.3.1", "known_error": "In our tests on 28 metals, its plasma frequencies missed the measured ones by 13% in the median and were mostly too high, most of all in the magnets Fe and FeSn, at 1.7 and 2.6 times the measured."}, "notes": ["BoltzTraP2 interpolated the bands from 5632 irreducible k-points. The sums over the Fermi surface are at 300 K, without spin–orbit coupling. The plasma frequency is Drude's, unscreened. All electrons are taken to have one mean free path λ, which isn't calculated. Correlations that make electrons heavier are left out.", "These are the figures of the magnetic order that is given, and can change much with that order.", "The remaining notes are on the crystal's structure and ground state.", "r²SCAN can give a metal moments that are too large, or that the real one lacks, and can choose the wrong order."], "values": {"plasma_frequency_eV": 4.66, "rms_fermi_velocity_1e5_m_per_s": 3.52, "resistivity_times_mean_free_path_1e-16_ohm_m2": 9.02, "lowest_plasma_frequency_eV": 4.04, "highest_plasma_frequency_eV": 5.0, "resistivity_times_mean_free_path_along_best_axis_1e-16_ohm_m2": 7.85, "resistivity_times_mean_free_path_along_worst_axis_1e-16_ohm_m2": 12.5, "spin_polarisation_of_current_percent": 15}, "structure": {"cell": {"a": 3.01, "b": 4.256, "c": 8.512}, "sites": [["V", "1a", 0, 0, 0], ["V", "1c", 0, 0, 0.5], ["V", "2r", 0, 0.5, 0.2486], ["W", "1f", 0.5, 0.5, 0], ["Ru", "1h", 0.5, 0.5, 0.5], ["Ru", "2s", 0.5, 0, 0.2549]], "relaxed_in": "r²SCAN", "starting_structure": "a calculated one from the Alexandria database"}, "ground_state": {"method": "r²SCAN", "program": "dft", "energy_above_hull_meV_per_atom": 20, "magnetic_order": "ferromagnetic"}, "notes_on_the_results": {"notes": ["The plasma frequency is 5.00 eV along a, 4.89 along b and 4.04 along c, with a root mean square of 4.66.", "The resistivity times λ is 7.85 × 10⁻¹⁶ Ω m² along a, 7.98 along b and 12.5 along c, with a harmonic mean of 9.02.", "The mean plasma frequency is 3.54 eV for the majority spin and 3.04 eV for the minority spin, which add in squares. In these sums the two spins have 0.75 and 0.17 states per eV and atom, with root-mean-square velocities of 2.95 and 5.38 × 10⁵ m/s. With one relaxation time, the current's spin polarisation is 15%, in favour of the majority spin."]}, "run_times": {"this_property": ["r²SCAN single point with band energies, 22 runs (8 atoms, 768 k-points, spin-polarised): from 20 s (bands at 322 k-points) to 26 s (bands at 563 k-points) on 16 vCPUs (AMD EPYC), summing to 8.4 min.", "BoltzTraP2, band interpolation and Boltzmann transport, 4 runs (8 atoms, 25 bands): from 15 s (322 irreducible k-points) to 46 s (2,070 irreducible k-points) on 4 vCPUs, summing to 93 s.", "BoltzTraP2, band interpolation and Boltzmann transport (8 atoms, 25 bands, 5,632 irreducible k-points): 2.0 min on 32 vCPUs (AMD EPYC).", "Together these used 3.4 vCPU-hours."]}}